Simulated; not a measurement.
{"formula": "ZrNb3", "space_group": "Cmcm", "property": "orbital make-up of the electronic states", "method": {"name": "r²SCAN, with Löwdin's projections of the states", "program": "our DFT code", "known_error": "In our tests on 61 crystals, our DFT code and VASP agreed within 0.05 eV on a centre and 1 point on a share nine times in ten, but another choice of orbitals often changes a share by 10 to 60% of itself, and typically moves a centre by 0.1 eV, or by 0.3 for an early metal's d and 0.7 for a metal's p."}, "notes": ["Our DFT code projects the states on free atoms' orbitals, made orthogonal by Löwdin's method, and our own script averages over energy, so counts and shares are approximate.", "A shell's centre is the mean energy of the middle 80% of its filled states, over all its element's atoms, and its marks are the means around their 10% and 90% points. Its count includes its share of the bonds, so a formally empty shell has one too.", "Energies are from the Fermi level, and states are counted down to −17 eV. A shell may have gaps between its marks, so its centre is a mean and needn't be a level. Weight in a distant band can pull a mark far out, and the centre too.", "Densities of states are of both spins, and are converged to about 5%, except beside narrow peaks and in dips. Those at the Fermi level are averaged over about 0.1 eV, so beside a steep edge they take in its tail.", "The rest of the states lies in shells that aren't named, such as most elements' outer s, or in no orbital, as between the atoms. Most metals' empty p shells aren't projected on, so their neighbours' counts and shares take in part of that weight."], "structure": {"cell": {"a": 6.856, "b": 9.624, "c": 4.658}, "sites": [["Zr", "4c", 0, 0.1166, 0.25], ["Nb", "4c", 0, 0.6287, 0.25], ["Nb", "8g", 0.2276, 0.3767, 0.25]], "relaxed_in": "r²SCAN", "starting_structure": "a calculated one from the Alexandria database"}, "values": {"filled_shells": {"Zr 4d": {"electrons_per_atom": 3.0, "centre_eV": -1.57, "lower_mark_eV": -3.1, "upper_mark_eV": -0.3}, "Nb 4d": {"electrons_per_atom": 4.3, "centre_eV": -1.61, "lower_mark_eV": -3.1, "upper_mark_eV": -0.3}}, "states_at_the_fermi_level_per_eV_per_atom": 1.29, "mean_states_per_eV_per_atom_in_ranges_from_the_fermi_level": {"−1.5 to 0 eV": 1.48, "−0.3 to 0 eV": 1.46, "0 to 0.3 eV": 1.31, "0 to 1.5 eV": 0.8}, "shares_at_the_fermi_level_percent": {"Nb 4d": 64, "Zr 4d": 21, "the rest": 15}, "states_at_the_fermi_level_per_eV_per_atom_of_its_element": {"Zr 4d": 1.08, "Nb 4d": 1.11}}, "ground_state": {"method": "r²SCAN", "program": "our DFT code", "energy_above_hull_meV_per_atom": 80, "magnetic_order": "none"}, "notes_on_the_results": {"notes": ["Within 1.5 eV of the Fermi level the density of states, per eV and atom and averaged over about 0.1 eV, is highest (1.89) at −1.30 eV. It stays above half of that from −1.68 to +0.62 eV, which reaches beyond those 1.5 eV. Within 1.5 eV of the Fermi level it is lowest (0.40) at +1.10 eV."]}, "run_times": {"this_property": ["Our DFT code, r²SCAN single point with density of states (8 atoms, 392 k-points, 2,016-point k-mesh for the density of states): 17 s on 16 vCPUs (AMD EPYC)."]}}